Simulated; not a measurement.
{"property": "capture of carriers at a defect's level", "host": "α-quartz SiO₂", "formula": "SiO2", "space_group": "P3_221", "defect": "a vacancy of O", "symbol": "v_O", "level": "(+1/0)", "method": "Every value is calculated by DFT, and not measured, in our plane-wave PAW DFT code. Each is under its method's name: the screened hybrid HSE06; DD-r²SCAN, which is r²SCAN with a share of 1/ε∞ = 0.417 of unscreened exact exchange; the middle-range hybrid HISS; or plain r²SCAN, whose gap is too narrow. The cell has 144 sites, on r²SCAN's lattice, with one mean-value k-point and smooth cutoffs centred on 510 eV (HSE06 and HISS) and 540 eV (DD-r²SCAN and r²SCAN). Each charge's start came from a search of many sites, shapes and spins in r²SCAN and HSE06, on an earlier build. HSE06 relaxed those starts. To find two states that a downhill path joins, one charge's structure is then given the other charge and relaxed. Each method relaxed both states at those spins, and followed each along the line through the minima, with closed shells kept unpolarised. Lower electronic states were searched for at both minima's structures, and not at the other points. The points take a looser SCF tolerance than the default, which moved a test's energy by under 0.2 meV. Where the carrier leaves its orbital on the defect, the difference of the two curves is extended as a straight line. Levels have Kumagai and Oba's correction (Phys. Rev. B 89, 195205), and count from that method's own band edges. The ions beyond the cell are added, as a second vibration that a point charge displaces, to the relaxation energies, Huang–Rhys factors, light, barriers and cross-sections. Cross-sections follow Alkauskas, Yan and Van de Walle (Phys. Rev. B 90, 075202), on each method's anharmonic curves. All take HSE06's electron–phonon coupling with the bands within 26 meV of the edge, uncorrected for the cell's charge, and a point charge's Sommerfeld factor at HSE06's harmonic mean mass. That analysis is by our own code. There is no spin–orbit coupling, dispersion term, vibrational entropy or narrowing of the gap by vibrations.", "lab_check": {"result": "This kind missed most of the marks that were set before it was compared with measurements. Only its levels passed. The figures are HSE06's, mostly for Si, Ge and GaN, and no gate oxide or silicon nitride was checked.", "levels": "Passed in HSE06 and DD-r²SCAN, and missed in the other two. 55 of 57 were found, and missed by 0.13 eV on average (10% of the gap), and by up to 0.67. DD-r²SCAN's missed by 0.13, HISS's by 0.18 and r²SCAN's by 0.28. Differences within a host missed by 0.14 eV, which is 90% of their mean size, though those over 0.2 eV had the right sign in 93% of pairs. The only three in oxides (Ga₂O₃ and ZnO) were all about 0.4 eV too shallow (34 to 71% of their depth). HSE06's gaps of GaN and AlN are 8% too narrow, and the other hybrids' 5 to 16% too wide. Oxides' gaps may be further off.", "relaxation_energies": "Missed. 20 were too large by 0.17 eV on average (53% of the measured mean), as an offset and not a factor, and the other hybrids' were larger still. In GaN about 0.07 eV of that comes from how the measured ones are defined. Changes within a host were good to 28%, and those over 0.1 eV had the right sign in 96% of pairs. Ten phonon energies were 37% too low, largely as they leave out the ions beyond the cell.", "light": "Missed. All 16 energies were too low, by 0.45 eV on average (17%; DD-r²SCAN's missed by 12% and HISS's by 11%) and by up to 1.3 in ZnO, though changes over 0.2 eV within a host all had the right sign. Ten widths in GaN were within 11% on average, but their order was unreliable.", "cross_sections": "Missed badly. 30 of 44 got a value. The 16 that release under three times their relaxation energy were off by a median factor of 10, and by up to 10⁵. The other 14 were off by a median factor of about 6,000, and by up to 10¹⁰ or more, nearly all too low, as were all 7 at attractive centres.", "barriers": "Missed. The cross-sections' own had a value for only 11, which missed by 0.02 eV on average, or as much as their size. Of the 16 classical barriers on the curves, 8 were under 0.1 eV, and the rest were 0.12 to 2.3 eV. So a high barrier or a small cross-section here doesn't show that the real capture is slow."}, "known_error": "A random sample, of 69 levels of 25 defects, was repeated in HSE06 in a cell about twice as large, at one k-point. In gaps over 2 eV the levels moved by 0.3% of the gap on average, the relaxation energies by 1.5% of their mean and the barriers by 5% of theirs. In narrower gaps those were 1.3%, 7% and 27%, the last mostly in a few cases. Cross-sections typically moved under twofold, but at worst by over 10⁵ (in Ge). By the later, fuller set of those repeats, about one in nine distances between the minima, and one in seven Huang–Rhys factors, moved by 10% or more. Searching 26 crossings in all coordinates changed their barriers by about 20% of their mean, and lowered 5 by over 0.1 eV. In a small cell, VASP's HSE06 repeated 172 sums of the two relaxation energies to 0.3% of their mean in the wider gaps, and to 0.5% in the narrower. In one more it ended in another electronic state, and was 55% higher. A barrier that rests on an extended curve is rough. Searching 61 defects again, with three times the random moves, found a lower state at 7 of their 183 stable charges (4%).", "definitions": "Q is the mass-weighted distance along the straight line from the higher charge's minimum (x = 0) to the lower's (x = 1). A charge's relaxation energy is its energy at the other's structure above its own minimum. Its phonon energy is from the cell's curvature along Q about that minimum, and its Huang–Rhys factor counts the phonons in its relaxation. A barrier on the curves is the least classical energy at which the two states meet, with the carrier at its band's edge. Tunnelling or a crossing off the line can make a real activation energy far lower, and a repulsive centre's field adds to it. Marcus's is (released − λ)²/4λ, for the mean relaxation energy λ, where the two are within twofold. A capture is inverted if it releases more than the final charge's relaxation energy. Light's energies are vertical ones, between the level and that band's edge. They're given where they lie in the gap and both charges keep the carrier on the defect, and don't show that it glows. A width is at half height, for a Gaussian. It takes one vibration along the line for all those in the cell, and so is narrower than they would give wherever soft and stiff ones both take part. A cross-section is for direct capture by many phonons alone, into one final structure, and is the coefficient over √(3kT/m), with the density-of-states mass. It leaves out capture through excited or hydrogen-like states, other vibrations, Auger capture and light, so a real one can be far larger. The carrier is taken to be in its band, though many oxides trap holes by themselves. A host's atom between the sites, with an empty site beside it, has sometimes just swung aside by about 1 Å, with its bonds whole. A small v is a vacancy.", "notes_with_values_in_HSE06_unless_they_name_another_method": ["Some of these results are doubtful; see the notes after them."], "band_gap_eV": {"HSE06": 7.82, "DD-r²SCAN": 10.58, "HISS": 8.97, "r²SCAN": 6.61}, "level_above_valence_band_eV": {"HSE06": 1.53, "DD-r²SCAN": 3.28, "HISS": 2.19, "r²SCAN": 0.8}, "distance_between_the_minima_u½Å": {"HSE06": 2.8, "DD-r²SCAN": 2.93, "HISS": 2.82, "r²SCAN": 2.89}, "longest_move_of_an_atom_Å": {"HSE06": 0.3, "DD-r²SCAN": 0.31, "HISS": 0.3, "r²SCAN": 0.32}, "part_of_each_relaxation_energy_from_ions_beyond_the_cell_eV": 0.33, "states": [{"charge": 1, "net_spin_μB": 1, "structure_in_HSE06": "A 2-fold site of O is empty.", "relaxation_is_a_rough_one_from_an_extended_curve_in": "r²SCAN", "relaxation_energy_eV": {"HSE06": 1.65, "DD-r²SCAN": 2.03, "HISS": 1.94, "r²SCAN": 1.44}, "phonon_energy_meV": {"HSE06": 36, "DD-r²SCAN": 37, "HISS": 38, "r²SCAN": 34}, "Huang_Rhys_factor": {"HSE06": 39.0, "DD-r²SCAN": 48.0, "HISS": 45.0, "r²SCAN": 35.0}}, {"charge": 0, "net_spin_μB": 0, "structure_in_HSE06": "A 2-fold site of O is empty. Of the host's other atoms, these have drawn together: Si–Si from 3.06 to 2.42 Å.", "relaxation_energy_eV": {"HSE06": 2.3, "DD-r²SCAN": 2.49, "HISS": 2.45, "r²SCAN": 2.23}, "phonon_energy_meV": {"HSE06": 54, "DD-r²SCAN": 55, "HISS": 56, "r²SCAN": 52}, "Huang_Rhys_factor": {"HSE06": 39.0, "DD-r²SCAN": 42.0, "HISS": 41.0, "r²SCAN": 39.0}}], "electron_capture": {"reaction": "v_O(+1) + e⁻ → v_O(0)", "centre": "attractive", "energy_released_eV": {"HSE06": 6.3, "DD-r²SCAN": 7.3, "HISS": 6.78, "r²SCAN": 5.81}, "barrier_rests_on_an_extended_curve_in": "DD-r²SCAN and HISS", "barrier_on_the_curves_eV": {"DD-r²SCAN": "over 2.5"}, "Marcus's_barrier_eV": {"HSE06": 2.36, "DD-r²SCAN": "over 2.5", "HISS": 2.39, "r²SCAN": 2.15}, "emitted_light_eV": {"HSE06": 4.0, "DD-r²SCAN": 4.82, "HISS": 4.33, "r²SCAN": 3.58}, "its_width_at_0_K_eV": {"HSE06": 0.83, "DD-r²SCAN": 0.84, "HISS": 0.85, "r²SCAN": 0.8}, "absorbed_light_that_frees_the_carrier_eV": {"DD-r²SCAN": 9.33, "HISS": 8.72}, "doubts_on_the_cross_section": "An attractive centre often captures much faster through its hydrogen-like states.", "direct_multiphonon_cross_section_at_300_K_cm²": {"HSE06": "under 1e-24", "DD-r²SCAN": "under 1e-24", "HISS": "under 1e-24", "r²SCAN": "under 1e-24"}, "in_HSE06": {"coupling_eV_per_u½Å": 0.12, "coupling_taken_at": "v_O(0)", "Sommerfeld_factor_at_300_K": 25.0}}, "hole_capture": {"reaction": "v_O(0) + h⁺ → v_O(+1)", "centre": "neutral", "energy_released_eV": {"HSE06": 1.53, "DD-r²SCAN": 3.28, "HISS": 2.19, "r²SCAN": 0.8}, "barrier_rests_on_an_extended_curve_in": "DD-r²SCAN, HISS and r²SCAN", "barrier_on_the_curves_eV": {"HSE06": 0.0, "HISS": 0.01}, "Marcus's_barrier_eV": {"HSE06": 0.03, "DD-r²SCAN": 0.12, "HISS": 0.0, "r²SCAN": 0.15}, "emitted_light_eV": {"DD-r²SCAN": 1.25, "HISS": 0.25}, "its_width_at_0_K_eV": {"DD-r²SCAN": 0.75}, "absorbed_light_that_frees_the_carrier_eV": {"HSE06": 3.83, "DD-r²SCAN": 5.76, "HISS": 4.64, "r²SCAN": 3.03}, "direct_multiphonon_cross_section_at_300_K_cm²": {"HSE06": 9.5e-16, "DD-r²SCAN": 3.4e-18, "HISS": 7e-16, "r²SCAN": 4.8e-17}, "its_range_among_the_hybrids_in_decades": 2.4, "in_HSE06": {"coupling_eV_per_u½Å": 0.0056, "coupling_taken_at": "v_O(+1)", "Sommerfeld_factor_at_300_K": 1.0, "coefficient_at_300_K_cm³_per_s": 5.4e-09, "cross_section_cm²": {"150 K": 1.4e-15, "450 K": 7.1e-16}, "its_activation_energy_near_300_K_eV": -0.02}}, "agreement_between_methods": {"the_level_lies": {"in the gap's lower half": "HSE06, DD-r²SCAN, HISS and r²SCAN"}, "the_lower_barrier_on_the_curves_is": {"the hole's": "HSE06, DD-r²SCAN, HISS and r²SCAN"}, "the_electron's_capture_is": {"inverted": "HSE06, DD-r²SCAN, HISS and r²SCAN"}, "the_hole's_capture_is": {"not inverted": "HSE06 and r²SCAN", "inverted": "DD-r²SCAN and HISS"}, "range_of_λ_among_the_hybrids_as_percent_of_its_mean": 13}, "atoms_in_HSE06": {"orbital_that_takes_the_carrier": "By Löwdin's projections at x = 0.5 and one k-point, which can make like atoms differ, it has 30% on Si2 (mostly p), 27% on Si1 (mostly p), 8% on O5 (mostly p), 8% on O2 (mostly p), 6% on O1 (mostly p) and 6% on O6 (mostly p), and 0% on the half of the atoms that is furthest from the defect.", "bonds_and_near_distances_that_change_most_Å_from_+1_to_0": ["Si2–Si1 2.974 → 2.424", "Si2–O2 1.577 → 1.628", "O3–Si1 1.584 → 1.632", "Si1–O5 1.580 → 1.627", "Si2–O4 1.588 → 1.634", "O1–Si1 1.571 → 1.616"], "shortest_distances_between_a_vacancy's_neighbours_Å": ["Si–Si 2.97 → 2.42 (3.06 in the perfect crystal)"], "columns": "atom | place at x = 0, in Å from the defect's middle | move to x = 1, in Å | moments at x = 0 and 1, in μB | Bader charges likewise", "nearest_atoms": ["Si1 | -0.84 -0.52 1.16 | 0.18 0.15 -0.19 | 0.31 0.00 | 2.91 2.54", "Si2 | 0.54 1.44 -0.59 | -0.09 -0.21 0.13 | 0.34 0.00 | 2.87 2.52", "O3 | 0.13 -1.19 2.22 | 0.08 0.05 -0.10 | 0.04 0.00 | -1.66 -1.68", "O6 | 0.62 2.50 0.59 | 0.02 -0.01 -0.03 | 0.06 0.00 | -1.66 -1.68"]}, "curves_in_HSE06": {"columns": "x | Q in u½Å | the cell's energy in eV above its own minimum, of v_O(+1) | of v_O(0). Brackets mark a point that the curve leaves out, as one charge's electrons are changing their state there or before it, and a dash one that wasn't obtained.", "points": ["-1.57 | -4.40 | 2.579 | (8.031)", "-1.13 | -3.16 | 1.386 | 6.400", "-0.72 | -2.01 | 0.584 | 4.707", "-0.33 | -0.92 | 0.129 | 3.154", "0.00 | 0.00 | 0.000 | 1.968", "0.25 | 0.70 | 0.080 | 1.197", "0.50 | 1.40 | 0.327 | 0.577", "0.75 | 2.10 | 0.749 | 0.157", "1.00 | 2.80 | 1.321 | 0.000", "1.24 | 3.48 | (1.903) | 0.176", "1.44 | 4.03 | – | 0.630", "1.63 | 4.58 | – | 1.435", "1.82 | 5.11 | – | 2.643"]}, "host_crystal": {"primitive_cell_Å": ["4.9192 0.0000 0.0000", "-2.4596 4.2602 0.0000", "0.0000 0.0000 5.4160"], "supercell_matrix": [[-2, 1, 0], [-2, -3, 0], [2, 1, 2]], "nearest_image_Å": 13, "means_over_directions_in_r²SCAN": {"optical_permittivity": 2.4, "static_permittivity": 4.5, "mean_longitudinal_optical_phonon_meV": 124}, "masses_of_one_band_and_valley_in_HSE06": {"electron": {"density_of_states": 0.49, "harmonic_mean": 0.49}, "hole": {"density_of_states": 4.2, "harmonic_mean": 3.0}}}, "notes_on_the_results": {"notes_with_values_in_HSE06_unless_they_name_another_method": ["This v_O(+1) lies 0.13 eV above the lowest that was found at that charge, and so is metastable. The level between the two charges' lowest states is at 1.66 eV from the valence band's edge.", "v_O(+1) is never the lowest charge (a negative U), by at least 0.81 eV: +2 and 0 are equal at 2.48 eV from the valence band's edge.", "A level that involves a strongly relaxed state can depend on the cell. "]}, "run_times": ["HSE06 relaxation and search for lower electronic states in our DFT code, 4 runs (143 atoms): 18 to 35 s each on one H200.", "HSE06 in our DFT code: both charges' relaxations, the points of both curves, and the searches for lower electronic states (143 atoms): 106 s on one H200.", "HSE06 relaxation of the perfect supercell, and band edges in the primitive cell, in our DFT code (144 atoms): 15 s on one H200.", "HSE06 electron–phonon couplings with the band edges in our DFT code (143 atoms): 100 s on one H200.", "DD-r²SCAN in our DFT code: both charges' relaxations, the points of both curves, and the searches for lower electronic states (143 atoms): 149 s on one H200.", "DD-r²SCAN relaxation of the perfect supercell, and band edges in the primitive cell, in our DFT code (144 atoms): 14 s on one H200.", "HISS in our DFT code: both charges' relaxations, the points of both curves, and the searches for lower electronic states (143 atoms): 130 s on one H200.", "HISS relaxation of the perfect supercell, and band edges in the primitive cell, in our DFT code (144 atoms): 24 s on one H200.", "r²SCAN in our DFT code: both charges' relaxations, the points of both curves, and the searches for lower electronic states (143 atoms): 269 s on 32 vCPUs (AMD EPYC).", "r²SCAN relaxation of the perfect supercell, and band edges in the primitive cell, in our DFT code (144 atoms): 10 s on 32 vCPUs (AMD EPYC)."]}